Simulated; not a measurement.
{"formula": "RaNiCm2O5", "space_group": "Immm", "property": "Bader charges", "method": {"name": "r²SCAN+U (U = 2.4 eV on Ni), with Bader's analysis of the density", "program": "our DFT code", "known_error": "In our tests on over 100 crystals, our DFT code's and VASP's mean charges of an element differed by 0.01 e in the median, and by about 0.3 e at most, in perchlorates, where our DFT code's match a calculation with all the electrons."}, "notes": ["A Bader charge is not an oxidation state: in a salt it's usually smaller, and in an alloy it also counts how the atoms share the space.", "Our own script averages the atoms' charges, and gives any maximum of the density on a bond between two like atoms of a non-metal or metalloid to those atoms.", "The values leave out spin–orbit coupling.", "The remaining notes are on the crystal's structure and ground state.", "Nearly all the compounds of Cm and Ra from which the hull is built are copies of like elements' compounds, so a missing competing phase is likelier than usual.", "In our tests on oxides, the gap in r²SCAN with a U missed measured ones by 0.5 eV on average, and was about as often too wide as too narrow.", "With spin–orbit coupling a gap in r²SCAN+U is usually too narrow, so it needn't be nearer the real one than the gap without.", "r²SCAN+U can choose the wrong magnetic order, or give one to a crystal that really has none."], "structure": {"cell": {"a": 3.859, "b": 5.953, "c": 11.654}, "sites": [["Ra", "2a", 0, 0, 0], ["Ni", "2c", 0.5, 0.5, 0], ["Cm", "4j", 0.5, 0, 0.2958], ["O", "2d", 0.5, 0, 0.5], ["O", "8l", 0, 0.2374, 0.3535]], "relaxed_in": "r²SCAN+U (U = 2.4 eV on Ni)", "starting_structure": "a guess, made by putting other elements into another crystal's structure, with its cell estimated from like compounds, by learned potentials and a fit to DFT's volumes"}, "values": {"mean_charges_e": {"Ra": 1.58, "Ni": 1.25, "Cm": 2.03, "O": -1.38}, "mean_basin_volumes_Å3": {"Ra": 26.2, "Ni": 8.8, "Cm": 17.0, "O": 13.0}}, "ground_state": {"method": "r²SCAN+U", "program": "our DFT code", "energy_above_hull_meV_per_atom": 0, "magnetic_order": "antiferromagnetic"}, "run_times": {"this_property": ["Our DFT code, r²SCAN+U single point with Bader charges (18 atoms, 162 k-points, spin-polarised): 54 s on 16 vCPUs (Intel Xeon)."]}}